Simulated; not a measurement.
{"formula": "NaTaS3", "space_group": "C2/c", "property": "Bader charges", "method": {"name": "r²SCAN, with Bader's analysis of the density", "program": "our DFT code", "known_error": "In our tests on over 100 crystals, our DFT code's and VASP's mean charges of an element differed by 0.01 e in the median, and by about 0.3 e at most, in perchlorates, where our DFT code's match a calculation with all the electrons."}, "notes": ["Sites are numbered by element in the order of the structure's list, and are given only where an element's atoms differ by 0.05 e or more.", "A Bader charge is not an oxidation state: in a salt it's usually smaller, and in an alloy it also counts how the atoms share the space.", "Our own script averages the atoms' charges, and gives any maximum of the density on a bond between two like atoms of a non-metal or metalloid to those atoms.", "The values leave out spin–orbit coupling.", "The remaining notes are on the crystal's structure and ground state.", "The gap in r²SCAN is typically 20 to 30% too narrow, by our tests."], "caution": "The crystal's structure or ground state is in some doubt; see the notes after the results.", "structure": {"cell": {"a": 13.45, "b": 10.802, "c": 6.343, "beta": 99}, "sites": [["Na", "4e", 0, 0.1126, 0.25], ["Na", "4e", 0, 0.7255, 0.25], ["Ta", "8f", 0.2446, 0.0787, 0.0294], ["S", "8f", 0.1372, 0.0712, 0.6468], ["S", "8f", 0.1476, 0.2552, 0.1041], ["S", "8f", 0.1481, 0.4351, 0.6442]], "relaxed_in": "r²SCAN", "starting_structure": "a calculated one from the Alexandria database"}, "values": {"mean_charges_e": {"Na": 0.87, "Ta": 2.24, "S": -1.04}, "charges_of_unlike_sites_e": {"S1": -1.1, "S2": -1.06, "S3": -0.95}, "mean_basin_volumes_Å3": {"Na": 9.3, "Ta": 12.0, "S": 30.6}}, "ground_state": {"method": "r²SCAN", "program": "our DFT code", "energy_above_hull_meV_per_atom": 21, "magnetic_order": "none"}, "notes_on_the_results": {"notes": ["The remaining notes are on the crystal's structure and ground state.", "The crystal lies 21 meV per atom above another structure of this formula, one from our own calculations in space group R-3."]}, "run_times": {"this_property": ["Our DFT code, r²SCAN single point with Bader charges (20 atoms, 90 k-points): 14 s on 16 vCPUs (Intel Xeon)."]}}